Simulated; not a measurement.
{"formula": "Au2InSb", "space_group": "Pm", "property": "relaxed structure and formation energy", "method": {"name": "r²SCAN", "program": "dft", "known_error": "On compounds other than oxides and halides in our tests, it missed measured formation enthalpies by 0.06 eV per atom and volumes by 1.6% on average. Its competing phases and elements may have used any of our builds. Put on one zero, their energies agreed within 0.13 meV per atom in nine of ten, but about one magnetic run in fifty ended in another state."}, "notes": ["A learned potential took the relaxation's first steps, and DFT finished it. No distortion of lower symmetry was looked for, except any that an order of spins or orbitals brings, so the crystal may be unstable against one.", "The values with spin–orbit coupling rest on a further run, with no atom moved. All the others leave it out.", "The hull is built from a list of measured and predicted phases of these elements, in the same method. Most of those were relaxed by a learned potential and then loosely by DFT, which in a few left the potential's cell as it was.", "In our tests the cohesive energies of 22 transition metals missed by 0.4 eV per atom on average, and a compound carries its elements' errors in proportion.", "The states at the Fermi level are averaged over about 0.1 eV.", "A label such as Au1 counts that element's sites, in the structure's order.", "The formation energy is relative to fcc Au, tetragonal In and rhombohedral Sb."], "structure": {"cell": {"a": 4.158, "b": 3.896, "c": 5.609, "beta": 103.61}, "sites": [["Au", "1a", 0, 0, 0], ["Au", "1b", 0.3376, 0.5, 0.3968], ["In", "1a", 0.8559, 0, 0.4842], ["Sb", "1b", 0.4761, 0.5, 0.9133]], "relaxed_in": "r²SCAN", "before_relaxation": {"source": "a calculated one from the Alexandria database", "space_group": "Pm", "cell": {"a": 4.318, "b": 3.776, "c": 5.739, "beta": 104.67}, "sites": [["Au", "1a", 0, 0, 0], ["Au", "1b", 0.3303, 0.5, 0.3884], ["In", "1a", 0.8513, 0, 0.4815], ["Sb", "1b", 0.4743, 0.5, 0.9019]]}}, "values": {"formation_energy_eV_per_atom": -0.124, "energy_above_hull_meV_per_atom": 43, "cohesive_energy_eV_per_atom": 3.07, "band_gap_eV": 0.0, "states_at_fermi_level_per_eV_per_atom": 0.39, "unenhanced_sommerfeld_coefficient_mJ_per_K2_per_mol_of_atoms": 0.91, "density_g_per_cm3": 11.85, "volume_Å3_per_atom": 22.08, "magnetic_order": "none", "formation_energy_with_spin_orbit_eV_per_atom": -0.124, "band_gap_with_spin_orbit_eV": 0.0, "states_at_fermi_level_with_spin_orbit_per_eV_per_atom": 0.39, "dimensions_of_bonding": 3, "is_polar": true, "nearest_neighbours_Å": {"Au–In": 2.81, "Au–Sb": 2.82}, "neighbours": {"Au1": "2 In at 2.81 and 2.92 Å, 4 Sb (2 at 2.88 and 2 at 2.90 Å) and 2 Au at 3.04 Å", "Au2": "2 Sb at 2.82 and 2.90 Å, 4 In (2 at 2.86 and 2 at 2.92 Å) and 2 Au at 3.04 Å", "In": "6 Au (1 at 2.81, 2 at 2.86 and 3 at 2.92 Å) [octahedron, angles 63 to 101°]", "Sb": "6 Au (1 at 2.82, 2 at 2.88 and 3 at 2.90 Å) [octahedron, angles 63 to 101°]"}, "shortest_distances_of_other_pairs_Å": {"In–Sb": 3.65, "In–In": 3.9, "Sb–Sb": 3.9}, "lowest_mixture_of_other_formulas": [{"formula": "Au3In2Sb", "space_group": "Cmcm", "share_of_atoms": 0.66, "formation_energy_eV_per_atom": -0.202, "structure_is_from": "Alexandria"}, {"formula": "AuSb2", "space_group": "Pa-3", "share_of_atoms": 0.21, "formation_energy_eV_per_atom": -0.059, "structure_is_from": "the Materials Project"}, {"formula": "Au10In3", "space_group": "P6_3/m", "share_of_atoms": 0.13, "formation_energy_eV_per_atom": -0.131, "structure_is_from": "the Materials Project"}], "energy_above_that_mixture_meV_per_atom": 39}, "notes_on_the_results": {"notes": ["The crystal lies 43 meV per atom above another structure of this formula, one built by analogy with a form of Pt₂InSb, in space group P-6m2. That structure has a formation energy of −0.167 eV per atom and 22.9 Å³ per atom, and is listed with 4 atoms in its primitive cell. On its own mesh of k-points, that structure's gap is zero in r²SCAN.", "No lower state came from starting with parallel or opposed spins."]}, "run_times": {"relaxation_and_ground_state": ["The learned potential PET-MAD, first guess at the structure, which DFT may not use (4 atoms): 12 s on 4 vCPUs (AMD EPYC).", "r²SCAN single point, 13 runs: from 8 s (4 atoms, 350 k-points, light settings) to 59 s (8 atoms, 210 k-points, spin-polarised, light settings) on 4 vCPUs (Intel Xeon), summing to 5.7 min.", "r²SCAN relaxation, 2 runs (4 atoms): 41 s (420 k-points, 8 steps) and 2.5 min (2,376 k-points, 7 steps) on 4 vCPUs (Intel Xeon).", "r²SCAN single point with band energies (4 atoms, 490 k-points, bands at 666 k-points): 36 s on 4 vCPUs (Intel Xeon 6975P-C).", "r²SCAN single point with density of states (4 atoms, 1,600 k-points): 32 s on 4 vCPUs (AMD EPYC 9R45).", "r²SCAN+SOC single point with density of states (4 atoms, 1,600 k-points): 3.3 min on 4 vCPUs (Intel Xeon 6975P-C).", "Together these used 54 vCPU-minutes."]}}